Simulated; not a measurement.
{"formula": "Sc5AsS4", "space_group": "Immm", "property": "band gap", "method": {"name": "HSE06, without phonons or spin–orbit coupling", "program": "dft", "known_error": "In our tests HSE06 closed several narrow gaps, of up to 0.3 eV, and an optical one of 0.75 eV. A zero can also be false where the real crystal has a lower symmetry."}, "notes": ["The calculation keeps the crystal's symmetry, so it could miss a gap that needs orbitals or charges to order, or atoms to pair."], "values": {"band_gap_eV": 0.0}, "structure": {"cell": {"a": 3.726, "b": 5.267, "c": 18.601}, "sites": [["Sc", "2a", 0, 0, 0], ["Sc", "4i", 0, 0, 0.2004], ["Sc", "4i", 0, 0, 0.3975], ["As", "2d", 0.5, 0, 0.5], ["S", "4j", 0.5, 0, 0.1011], ["S", "4j", 0.5, 0, 0.2984]], "relaxed_in": "r²SCAN", "starting_structure": "a calculated one from the Alexandria database"}, "ground_state": {"method": "r²SCAN", "program": "dft", "energy_above_hull_meV_per_atom": 13, "band_gap_eV": 0.0, "magnetic_order": "none"}, "run_times": {"this_property": ["HSE06 single point with band energies (10 atoms, 100 k-points, bands at 8 k-points): 2.7 min on 16 vCPUs (AMD EPYC)."]}}